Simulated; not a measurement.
{"formula": "CdIr2Se4", "space_group": "Fd-3m", "property": "orbital make-up of the electronic states", "method": {"name": "r²SCAN, with Löwdin's projections of the states", "program": "our DFT code", "known_error": "In our tests on 61 crystals, our DFT code and VASP agreed within 0.05 eV on a centre and 1 point on a share nine times in ten, but another choice of orbitals often changes a share by 10 to 60% of itself, and typically moves a centre by 0.1 eV, or by 0.3 for an early metal's d and 0.7 for a metal's p."}, "notes": ["Our DFT code projects the states on free atoms' orbitals, made orthogonal by Löwdin's method, and our own script averages over energy, so counts and shares are approximate.", "A shell's centre is the mean energy of the middle 80% of its filled states, over all its element's atoms, and its marks are the means around their 10% and 90% points. Its count includes its share of the bonds, so a formally empty shell has one too.", "In our tests against measurement (in arXiv:1505.05245 and arXiv:2007.11150), r²SCAN put the d states of Zn and Cd 1.6 to 3.2 eV too high.", "Energies are from the valence-band top, and states are counted down to −12 eV, or −17 for Cd 4d and Se 4p. A shell may have gaps between its marks, so its centre is a mean and needn't be a level. Weight in a distant band can pull a mark far out, and the centre too.", "The shares of the highest filled and the lowest empty state are means over any states that are degenerate with them. Those within 0.3 eV can differ, since a flatter band nearby can outweigh that state.", "The rest of the states lies in shells that aren't named, such as most elements' outer s, or in no orbital, as between the atoms. Most metals' empty p shells aren't projected on, so their neighbours' counts and shares take in part of that weight.", "These states are calculated without spin–orbit coupling, which would split Ir 5d and Se 4p."], "values": {"filled_shells": {"Cd 4d": {"electrons_per_atom": 10.0, "centre_eV": -8.77, "lower_mark_eV": -8.9, "upper_mark_eV": -8.5}, "Ir 5d": {"electrons_per_atom": 7.7, "centre_eV": -2.42, "lower_mark_eV": -5.1, "upper_mark_eV": -0.6}, "Se 4p": {"electrons_per_atom": 4.5, "centre_eV": -3.66, "lower_mark_eV": -6.0, "upper_mark_eV": -0.8}}, "shares_within_0.3_eV_of_the_valence_band_top_percent": {"Se 4p": 50, "Ir 5d": 46, "Cd 4d": 1, "the rest": 3}, "shares_within_0.3_eV_of_the_conduction_band_bottom_percent": {"Ir 5d": 48, "Se 4p": 20, "the rest": 31}, "shares_of_the_highest_filled_state_percent": {"Ir 5d": 49, "Se 4p": 48, "Cd 4d": 1, "the rest": 3}, "shares_of_the_lowest_empty_state_percent": {"Ir 5d": 51, "Se 4p": 15, "the rest": 34}}, "structure": {"origin_choice": 2, "cell": {"a": 10.727}, "sites": [["Cd", "8a", 0.125, 0.125, 0.125], ["Ir", "16d", 0.5, 0.5, 0.5], ["Se", "32e", 0.2679, 0.2679, 0.2679]], "relaxed_in": "r²SCAN", "starting_structure": "a calculated one from the Open Quantum Materials Database"}, "ground_state": {"method": "r²SCAN", "program": "our DFT code", "energy_above_hull_meV_per_atom": 11, "magnetic_order": "none"}, "notes_on_the_results": {"notes": ["The remaining notes are on the crystal's structure and ground state.", "At its size, the gap in r²SCAN is typically 20 to 40% too narrow, by our tests, and can be under half the real one."]}, "run_times": {"this_property": ["Our DFT code, r²SCAN single point with density of states (14 atoms, 5×5×5 k-mesh, 9×9×9 k-mesh for the density of states): 20 s on 16 vCPUs (Intel Xeon)."]}}